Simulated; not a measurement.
{"formula": "SrCaZnSn", "space_group": "F-43m", "property": "plasma frequency and Fermi velocity", "method": {"name": "r²SCAN", "program": "The DFT code and BoltzTraP2 26.3.1", "known_error": "In our tests on 28 metals, its plasma frequencies missed the measured ones by 13% in the median and were mostly too high, most of all in the magnets Fe and FeSn, at 1.7 and 2.6 times the measured."}, "notes": ["BoltzTraP2 interpolated the bands from 413 irreducible k-points. The sums over the Fermi surface are at 300 K, without spin–orbit coupling. The plasma frequency is Drude's, unscreened. All electrons are taken to have one mean free path λ, which isn't calculated. Correlations that make electrons heavier are left out."], "caution": "Some of these results are doubtful; see the notes after them.", "values": {"plasma_frequency_eV": 0.53, "rms_fermi_velocity_1e5_m_per_s": 3.04, "resistivity_times_mean_free_path_1e-16_ohm_m2": 604}, "structure": {"cell": {"a": 7.749}, "sites": [["Sr", "4a", 0, 0, 0], ["Ca", "4b", 0.5, 0.5, 0.5], ["Zn", "4c", 0.25, 0.25, 0.25], ["Sn", "4d", 0.75, 0.75, 0.75]], "relaxed_in": "r²SCAN", "starting_structure": "a calculated one from the Alexandria database"}, "ground_state": {"method": "r²SCAN", "program": "dft", "energy_above_hull_meV_per_atom": 119, "magnetic_order": "none"}, "notes_on_the_results": {"notes": ["On their own k-mesh, these sums have 0.034 states per eV and atom at the Fermi level.", "In this method it has few carriers, whose number rests on a slight overlap of the bands, so these figures are only rough.", "The remaining notes are on the crystal's structure and ground state.", "The ground state's bands, in r²SCAN, touch or overlap only slightly, and that functional can close a real gap."]}, "run_times": {"this_property": ["r²SCAN single point with band energies, 7 runs (4 atoms, 7×7×7 k-mesh): from 10 s (bands at 35 k-points) to 21 s (bands at 413 k-points) on 4 vCPUs (AMD EPYC), summing to 1.8 min.", "BoltzTraP2, band interpolation and Boltzmann transport, 4 runs (4 atoms): from 7 s (3 bands, 35 irreducible k-points) to 9 s (4 bands, 413 irreducible k-points) on 4 vCPUs (AMD EPYC), summing to 31 s.", "Together these used 9.3 vCPU-minutes."]}}